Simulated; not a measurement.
{"formula": "HfZr", "space_group": "P-6m2", "property": "Bader charges", "method": {"name": "r²SCAN, with Bader's analysis of the density", "program": "our DFT code", "known_error": "In our tests on over 100 crystals, our DFT code's and VASP's mean charges of an element differed by 0.01 e in the median, and by about 0.3 e at most, in perchlorates, where our DFT code's match a calculation with all the electrons."}, "notes": ["A Bader charge is not an oxidation state: in a salt it's usually smaller, and in an alloy it also counts how the atoms share the space.", "Our own script averages the atoms' charges, and gives any maximum of the density on a bond between two like atoms of a non-metal or metalloid to those atoms.", "Electrons between the atoms, as in an electride, count as an atom's unless the density has a maximum there.", "The values leave out spin–orbit coupling."], "values": {"mean_charges_e": {"Hf": -0.24, "Zr": 0.28}, "mean_basin_volumes_Å3": {"Hf": 24.4, "Zr": 21.2}, "electrons_outside_the_atoms_per_formula_unit": 0.04}, "structure": {"cell": {"a": 3.22, "c": 5.104}, "sites": [["Hf", "1a", 0, 0, 0], ["Zr", "1d", "1/3", "2/3", 0.5]], "relaxed_in": "r²SCAN", "starting_structure": "a calculated one from the Materials Project"}, "ground_state": {"method": "r²SCAN", "program": "our DFT code", "energy_above_hull_meV_per_atom": 31, "magnetic_order": "none"}, "notes_on_the_results": {"notes": ["The density has maxima away from the nuclei, whose 0.04 electrons per formula unit belong to no atom."]}, "run_times": {"this_property": ["Our DFT code, r²SCAN single point with Bader charges (2 atoms, 5,733 k-points): 33 s on 4 vCPUs (Intel Xeon)."]}}